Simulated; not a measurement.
{"formula": "Ag3CuS2", "space_group": "I4_1/a", "property": "Seebeck coefficient against doping and temperature", "of": {"carriers": "holes"}, "method": {"name": "Boltzmann equation at a constant relaxation time, on r²SCAN's bands with spin–orbit coupling", "program": "The DFT code and BoltzTraP2 26.3.1", "known_error": "In our only tests with gaps over 1 eV in r²SCAN, on three oxides and TiCoSb, whose gaps reach 2.2 eV, it fell short of all 14 measured coefficients, typically by a third."}, "notes": ["BoltzTraP2 interpolated the bands from 256 k-points that symmetry leaves distinct, and misses further points near the edges by about 2 meV.", "Each mass is that of one parabolic band with as many holes and the same conductivity or Seebeck coefficient.", "The values without an axis are for grains of all orientations side by side.", "While one sign of carrier conducts, the coefficient depends on how the relaxation time changes with energy, and not on its length. The second set of values has scattering in proportion to the density of states, which in doped crystals missed measurements by more, nearly always falling short, and sometimes had the wrong sign.", "Doping only moves the Fermi level in the static crystal's bands, which is crude at 10²¹ per cm³. Phonon drag and polarons are left out, and whether the crystal can be so doped or so heated isn't calculated.", "The remaining notes are on the crystal's structure and ground state.", "r²SCAN puts Cu's and Ag's filled d levels too high, so such a compound's gap is typically 0.6 to 1.1 eV too narrow, and can close."], "caution": "Some of these results are doubtful; see the notes after them.", "values": {"net_doping_per_cm3": [1e+18, 1e+19, 1e+20, 1e+21], "seebeck_coefficient_microvolt_per_K": {"300 K": [706, 507, 309, 112], "600 K": [763, 565, 366, 170], "900 K": [748, 602, 404, 208]}, "seebeck_coefficient_with_scattering_by_density_of_states_microvolt_per_K": {"300 K": [650, 453, 263, 89], "600 K": [735, 536, 339, 147], "900 K": [302, 579, 387, 195]}, "seebeck_coefficient_by_axis_microvolt_per_K": {"a": {"300 K": [703, 505, 307, 112], "600 K": [765, 566, 368, 172], "900 K": [751, 603, 406, 209]}, "c": {"300 K": [712, 513, 314, 111], "600 K": [760, 562, 363, 164], "900 K": [739, 598, 401, 204]}}, "conductivity_over_relaxation_time_1e18_per_ohm_m_s": {"300 K": [0.021, 0.21, 2.1, 18], "600 K": [0.015, 0.15, 1.4, 13], "900 K": [0.012, 0.11, 1.1, 10]}, "conductivity_over_relaxation_time_by_axis_1e18_per_ohm_m_s": {"a": {"300 K": [0.022, 0.22, 2.2, 18], "600 K": [0.015, 0.15, 1.5, 13], "900 K": [0.012, 0.12, 1.2, 11]}, "c": {"300 K": [0.019, 0.19, 1.9, 16], "600 K": [0.013, 0.13, 1.3, 11], "900 K": [0.01, 0.098, 0.97, 8.8]}}, "undoped_seebeck_coefficient_microvolt_per_K": {"900 K": -532}, "undoped_seebeck_coefficient_with_scattering_by_density_of_states_microvolt_per_K": {"900 K": -754}, "undoped_seebeck_coefficient_by_axis_microvolt_per_K": {"a": {"900 K": -518}, "c": {"900 K": -561}}, "undoped_conductivity_over_relaxation_time_1e18_per_ohm_m_s": {"900 K": 0.005}, "undoped_conductivity_over_relaxation_time_by_axis_1e18_per_ohm_m_s": {"a": {"900 K": 0.0051}, "c": {"900 K": 0.0048}}, "undoped_carriers_of_each_sign_per_cm3": {"900 K": 7.9e+16}, "fermi_level_below_the_valence_band_top_eV": {"300 K": [-0.15, -0.09, -0.03, 0.05], "600 K": [-0.36, -0.24, -0.12, 0.02], "900 K": [-0.58, -0.4, -0.22, -0.03]}, "conductivity_mass_in_electron_masses": {"300 K": [1.3, 1.3, 1.4, 1.6], "600 K": [1.9, 1.9, 2.0, 2.2], "900 K": [2.5, 2.5, 2.6, 2.8]}, "seebeck_mass_in_electron_masses": {"300 K": [5.2, 5.2, 5.1, 4.1], "600 K": [4.0, 4.0, 4.0, 3.7], "900 K": [3.6, 3.6, 3.6, 3.4]}, "highest_power_factor_over_relaxation_time_1e10_W_per_m_K2_s": {"300 K": 28, "600 K": 37, "900 K": 43}, "doping_at_that_power_factor_per_cm3": {"300 K": 4e+20, "600 K": 8e+20, "900 K": 1e+21}, "seebeck_coefficient_at_that_power_factor_microvolt_per_K": {"300 K": 184, "600 K": 189, "900 K": 208}, "gap_of_these_bands_eV": 1.33}, "structure": {"origin_choice": 2, "cell": {"a": 9.183, "c": 10.935}, "sites": [["Ag", "8c", 0, 0, 0], ["Ag", "16f", 0.1421, 0.0044, 0.5757], ["Cu", "8e", 0, 0.25, 0.4723], ["S", "16f", 0.0145, 0.4847, 0.7776]], "relaxed_in": "r²SCAN", "starting_structure": "a calculated one from the Materials Project"}, "ground_state": {"method": "r²SCAN", "program": "dft", "energy_above_hull_meV_per_atom": 13, "magnetic_order": "none"}, "notes_on_the_results": {"notes": ["The undoped crystal's own electrons and holes change the coefficient by 10 μV/K or more up to 10¹⁸ per cm³ at 900 K, and the second set's often at heavier doping and lower temperature too. Those values hang on the gap, and on giving electrons and holes the same relaxation time. r²SCAN usually makes a gap too narrow. HSE06 gives these bands a gap of 1.94 eV.", "The bands have a gap of 1.33 eV, against a gap of 1.35 eV without spin–orbit coupling.", "Within 0.3 eV of their top, the valence bands have maxima at Γ (one valley), at the zone-boundary point k = (0.5, 0, 0.5) (2 valleys, 0.02 eV lower), at the zone-boundary point k = (0.5, 0.5, 0) (2 valleys, 0.03 eV lower), at Γ (one valley, 0.07 eV lower) and further off at other points. Here k is in the reciprocal axes of the conventional cell. Valleys with a barrier of under 15 meV between them count as one.", "The undoped values hang on the gap, and the coefficient above all on the assumption that electrons and holes have the same relaxation time. At 900 K they hold only for a perfect crystal, since a real one's defects can outnumber so few carriers. At 300 and 600 K the gap is too wide for the sums to give them.", "The highest power factor is sought among the dopings of 10¹⁷ to 10²¹ per cm³ that give the coefficient the carriers' own sign, and leave the Fermi level within 0.5 eV of the gap. At 900 K it is still rising at one of those limits.", "The remaining notes are on the crystal's structure and ground state.", "The crystal's relaxation moved far from the starting structure."]}, "run_times": {"this_property": ["r²SCAN+SOC single point with band energies, 4 runs (24 atoms, 3×3×3 k-mesh): from 61 s (bands at 18 k-points) to 3.8 min (bands at 110 k-points) on 16 vCPUs (Intel Xeon), summing to 12 min.", "BoltzTraP2, band interpolation and Boltzmann transport (24 atoms, 19 bands, 256 irreducible k-points): 4 s on 4 vCPUs (AMD EPYC).", "BoltzTraP2, band interpolation and search for valleys (24 atoms, 19 bands, 256 irreducible k-points): 2 s on 4 vCPUs (AMD EPYC).", "Together these used 3.2 vCPU-hours."]}}